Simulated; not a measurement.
{"formula": "Ba2Mn3Sb2O2", "space_group": "I4/mmm", "property": "Bader charges", "method": {"name": "r²SCAN, with Bader's analysis of the density", "program": "our DFT code", "known_error": "In our tests on over 100 crystals, our DFT code's and VASP's mean charges of an element differed by 0.01 e in the median, and by about 0.3 e at most, in perchlorates, where our DFT code's match a calculation with all the electrons."}, "notes": ["Sites are numbered by element in the order of the structure's list, and are given only where an element's atoms differ by 0.05 e or more.", "A Bader charge is not an oxidation state: in a salt it's usually smaller, and in an alloy it also counts how the atoms share the space.", "Our own script averages the atoms' charges, and gives any maximum of the density on a bond between two like atoms of a non-metal or metalloid to those atoms.", "Electrons between the atoms, as in an electride, count as an atom's unless the density has a maximum there.", "The values leave out spin–orbit coupling.", "The remaining notes are on the crystal's structure and ground state.", "r²SCAN can give a metal moments that are too large, or that the real one lacks, and can choose the wrong order.", "r²SCAN's large moments on Mn made several metals' volumes over 5% too large in our tests."], "caution": "The crystal's structure or ground state is in some doubt; see the notes after the results.", "structure": {"cell": {"a": 4.338, "c": 20.978}, "sites": [["Ba", "4e", 0, 0, 0.4176], ["Mn", "2a", 0, 0, 0], ["Mn", "4d", 0, 0.5, 0.25], ["Sb", "4e", 0, 0, 0.1706], ["O", "4c", 0, 0.5, 0]], "relaxed_in": "r²SCAN", "starting_structure": "a calculated one from the Materials Project"}, "values": {"mean_charges_e": {"Ba": 1.43, "Mn": 0.87, "Sb": -1.31, "O": -1.43}, "charges_of_unlike_sites_e": {"Mn1": 1.33, "Mn2": 0.65}, "mean_basin_volumes_Å3": {"Ba": 24.6, "Mn": 14.8, "Sb": 37.2, "O": 14.7}}, "ground_state": {"method": "r²SCAN", "program": "our DFT code", "energy_above_hull_meV_per_atom": 7, "magnetic_order": "antiferromagnetic"}, "notes_on_the_results": {"notes": ["The remaining notes are on the crystal's structure and ground state.", "In its magnetic order, a distortion shifts atoms by up to 0.01 Å, which is averaged out in the structure that is given.", "The ground state's bands, in r²SCAN, touch or overlap only slightly, and that functional can close a real gap."]}, "run_times": {"this_property": ["Our DFT code, r²SCAN single point with Bader charges (18 atoms, 252 k-points, spin-polarised): 22 s on 16 vCPUs (AMD EPYC)."]}}